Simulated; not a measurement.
{"material": "amorphous SiO₂/largely crystalline HfO₂ with an oxide layer of 75% Zr and 25% Ca", "family": "dipole layers between amorphous silica and largely crystalline hafnia", "design": {"dopant": "Zr", "codopant": "Ca", "share": 25}, "added_cations_1e14_per_cm2": {"Ca": 1.81, "Zr": 5.44}, "method": "Learned potentials made this structure. NEP89 quenched the two films, and PET-MAD relaxed them, and then, with every mass set to 25 u, melted the middle of the stack at 5000 K, held it at 3200 K for 4.5 ps, cooled it to 1400 K in 9 ps and then to 100 K, and relaxed it. r²SCAN at 500 eV (PAW, Γ point, dipole correction) then relaxed it for up to 12 steps, towards 0.12 eV/Å. Atoms tagged 0 stayed where the potentials put them, and those tagged 2 moved as one body. The undoped stacks' and crystalline oxides' values were calculated beforehand in the DFT code, with the same PAW files. A threshold shift is the vacuum step of a blank, which is the same stack with a layer of HfO₂, less this stack's.", "check_against_measurements": "This method missed its check: for six elements, differences between mean shifts were 0.32 V off, where 0.25 was allowed and predicting no change gives 0.44. That supports a large change's direction, and not its size. The other quantities are unchecked. No measured shift was compared for Ca. No measured shift was compared for Zr.", "limits": "There is no silicon channel, gate metal or fixed charge, and the layer was put at the interface by hand. The potentials have no explicit long-range electrostatics. PET-MAD's energies favour large dipoles more than r²SCAN's do, so it probably exaggerates differences between layers. The slab's free faces can set its gap. The melt's height is fixed by an assumed volume for each oxide, which the added thickness mostly repeats.", "note": "This is one small glass. Its step scatters from glass to glass by 0.6 to 1.2 V, depending on the layer, so only the mean of many is a prediction. A state's shares are as the DFT code divides it among the atoms, and another division would give other shares.", "zero_of_the_shifts": "The blank only adds HfO₂ to HfO₂, which should shift nothing, yet its vacuum step lies 0.26 ± 0.05 V from that of the stack with no layer, for an unknown cause. So the zero of these shifts is unsure by about that much, and those from the blank were mostly more negative than the measured ones.", "threshold_shift_of_all_cells_V": {"mean": -0.308, "standard_error": 0.065, "cells": 126, "mean_from_the_stack_with_no_layer": -0.053}, "r2SCAN": {"vacuum_step_hafnia_less_silica_eV": -0.949, "slab_gap_eV": 3.938, "highest_filled_state_shares": {"O": 0.95, "Si": 0.0, "Hf": 0.05, "Zr": 0.0, "Ca": 0.0}, "lowest_empty_state_shares": {"O": 0.35, "Si": 0.01, "Hf": 0.07, "Zr": 0.56, "Ca": 0.0}, "threshold_shift_V": -0.222, "largest_force_left_eV_per_angstrom": 0.109, "dopants": {"Ca": {"effective_coordination_number": 5.73, "oxygen_bond_angstrom": 2.412, "share_of_its_oxygens_on_Si": 0.3, "share_of_its_oxygens_on_Hf": 0.8}, "Zr": {"effective_coordination_number": 4.72, "oxygen_bond_angstrom": 2.047, "share_of_its_oxygens_on_Si": 0.27, "share_of_its_oxygens_on_Hf": 0.69}}, "Si_O_Si_bridges": 43, "oxygens_on_one_Si": 10, "O_O_bonds": 0}, "structure_from_the_learned_potentials": {"cell_angstrom": [10.5, 10.5, 29.0], "elements": "O O O O O Si Si O O O O O O O Si O O Si O O O Si Si Si Si O O Si O O O Si O Si O O O O O O O Si O O O Si O Si O O Si Si O O Si O Si O O Si Si O O O Si O Si O O Si O Si Hf Hf Hf Hf Hf O O O O Hf O O Hf O Hf Hf Hf O O O O Hf O Hf O O O O O O O O O O O O O O O Hf Hf O Hf O Hf O O O Hf O Hf O O O O Hf O Hf O Hf Hf Hf O O O O O O O O O Hf O O O O O O Zr Zr Zr O O O O Ca O O Zr O Ca O Zr Zr", "tags": "1110111100111110000111101000101100000110110110000100000100101100011000012121212121222121221112221112222122112112122122121111221111112122122122111111111111111111111111", "positions_angstrom": [[2.286, 7.122, 12.992], [1.985, 7.56, 10.446], [2.393, 4.48, 9.894], [6.349, 4.383, 5.739], [6.852, 9.062, 9.157], [1.235, 6.922, 11.797], [2.92, 3.205, 10.741], [5.465, 5.59, 11.842], [3.03, 7.819, 6.091], [0.044, 4.913, 8.47], [0.052, 0.296, 9.9], [8.028, 2.047, 12.03], [8.14, 9.451, 11.544], [10.286, 4.308, 14.685], [0.418, 0.232, 13.76], [4.617, 9.996, 6.26], [5.6, 1.878, 5.745], [1.66, 4.864, 8.526], [2.139, 3.711, 7.494], [2.385, 4.671, 14.45], [5.877, 0.074, 11.358], [5.27, 9.452, 12.482], [2.43, 8.786, 9.415], [7.954, 4.515, 6.003], [6.269, 6.743, 11.078], [3.749, 8.804, 8.44], [10.024, 2.492, 7.425], [2.183, 3.877, 5.873], [6.516, 2.933, 9.932], [4.959, 3.397, 7.819], [10.324, 7.754, 12.098], [7.909, 2.282, 10.446], [3.728, 3.622, 5.443], [8.817, 10.15, 6.139], [9.662, 0.844, 5.408], [1.021, 2.878, 5.277], [1.15, 9.013, 8.438], [6.282, 9.699, 13.754], [6.306, 6.612, 9.435], [2.187, 6.271, 7.931], [7.883, 6.879, 11.45], [1.349, 0.564, 10.831], [5.723, 0.973, 8.218], [9.489, 8.317, 9.731], [2.583, 10.179, 10.269], [6.803, 7.678, 8.29], [1.872, 5.429, 5.464], [10.202, 9.527, 8.922], [5.679, 7.827, 7.121], [1.634, 2.177, 10.998], [5.149, 3.364, 6.191], [10.038, 2.383, 5.797], [9.385, 9.998, 7.641], [8.171, 4.303, 7.619], [5.798, 0.552, 6.636], [4.025, 2.329, 9.974], [9.48, 3.697, 8.367], [8.848, 3.365, 5.257], [7.9, 0.811, 9.753], [4.233, 8.568, 6.926], [7.104, 10.066, 10.374], [9.128, 3.168, 9.85], [7.244, 10.468, 6.256], [8.555, 5.945, 5.487], [9.135, 7.288, 6.206], [3.738, 1.358, 18.03], [5.322, 2.374, 8.999], [8.223, 7.359, 7.565], [0.26, 7.228, 6.384], [1.817, 6.752, 6.419], [8.934, 8.699, 5.405], [8.979, 8.053, 11.25], [1.095, 1.42, 23.307], [3.195, 7.135, 17.446], [3.69, 3.17, 22.222], [0.132, 8.565, 19.58], [8.938, 6.67, 22.198], [3.896, 3.249, 20.024], [2.573, 4.919, 21.926], [4.504, 7.276, 14.345], [7.818, 4.921, 21.914], [1.09, 5.196, 16.119], [5.06, 3.174, 23.695], [7.503, 10.164, 23.732], [6.355, 1.419, 23.318], [9.265, 10.191, 20.017], [3.691, 6.672, 22.219], [5.297, 4.75, 19.613], [8.936, 10.17, 22.198], [2.247, 3.168, 23.743], [3.174, 3.753, 12.242], [7.151, 8.166, 18.615], [1.967, 8.076, 18.804], [6.355, 4.92, 23.315], [10.305, 3.17, 23.674], [1.099, 4.918, 23.309], [6.418, 3.06, 20.044], [1.426, 2.768, 19.431], [0.464, 1.837, 14.11], [5.1, 1.426, 21.736], [5.1, 8.42, 21.735], [7.504, 6.67, 23.73], [2.246, 6.67, 23.735], [3.932, 10.164, 20.073], [7.819, 8.42, 21.911], [10.347, 1.424, 21.717], [7.136, 5.158, 18.662], [6.727, 1.416, 18.082], [10.348, 8.424, 21.719], [4.948, 3.937, 17.754], [9.387, 10.165, 13.82], [6.356, 8.418, 23.314], [6.241, 5.026, 16.411], [7.503, 3.171, 23.732], [1.099, 8.421, 23.306], [4.474, 6.623, 19.896], [3.688, 10.173, 22.218], [5.059, 10.173, 23.69], [8.114, 1.847, 14.88], [2.244, 10.171, 23.739], [5.255, 1.413, 19.575], [9.335, 1.575, 17.814], [7.936, 10.14, 18.23], [9.388, 6.928, 19.942], [10.306, 6.671, 23.673], [5.059, 6.672, 23.695], [9.117, 3.024, 20.039], [2.932, 10.017, 18.226], [2.0, 7.001, 15.797], [2.824, 8.497, 14.426], [10.107, 6.134, 17.0], [7.809, 3.042, 18.562], [8.936, 3.171, 22.199], [10.472, 1.531, 19.614], [2.572, 1.422, 21.924], [10.347, 4.918, 21.721], [1.104, 9.666, 14.746], [2.574, 8.424, 21.925], [5.098, 4.925, 21.736], [1.133, 10.451, 19.009], [10.303, 10.176, 23.672], [7.819, 1.42, 21.92], [7.726, 9.72, 16.339], [5.526, 8.496, 19.738], [4.554, 8.716, 18.083], [3.795, 9.662, 13.054], [5.527, 8.116, 11.585], [6.489, 10.277, 19.838], [9.588, 8.661, 17.879], [7.497, 6.638, 16.233], [9.611, 2.688, 15.842], [1.165, 3.824, 13.197], [8.519, 6.654, 18.098], [1.102, 3.197, 16.737], [8.14, 3.828, 16.694], [5.456, 4.569, 14.671], [4.947, 6.434, 16.913], [9.563, 8.561, 15.626], [1.023, 0.024, 12.295], [3.147, 9.172, 16.332], [7.714, 0.639, 13.446], [2.445, 5.245, 17.733], [5.955, 8.365, 15.957], [0.797, 5.34, 11.919], [2.756, 3.232, 18.123], [4.235, 5.493, 13.474]]}, "structure_after_r2SCAN": {"cell_angstrom": [10.5, 10.5, 29.0], "elements": "O O O O O Si Si O O O O O O O Si O O Si O O O Si Si Si Si O O Si O O O Si O Si O O O O O O O Si O O O Si O Si O O Si Si O O Si O Si O O Si Si O O O Si O Si O O Si O Si Hf Hf Hf Hf Hf O O O O Hf O O Hf O Hf Hf Hf O O O O Hf O Hf O O O O O O O O O O O O O O O Hf Hf O Hf O Hf O O O Hf O Hf O O O O Hf O Hf O Hf Hf Hf O O O O O O O O O Hf O O O O O O Zr Zr Zr O O O O Ca O O Zr O Ca O Zr Zr", "tags": "1110111100111110000111101000101100000110110110000100000100101100011000012121212121222121221112221112222122112112122122121111221111112122122122111111111111111111111111", "positions_angstrom": [[2.274, 7.386, 13.093], [2.056, 7.651, 10.486], [2.439, 4.507, 9.876], [6.349, 4.383, 5.739], [6.902, 9.073, 9.127], [1.32, 7.071, 11.857], [2.962, 3.212, 10.696], [5.577, 5.592, 11.799], [3.03, 7.819, 6.091], [0.044, 4.913, 8.47], [0.055, 0.272, 9.934], [8.061, 2.054, 12.033], [8.203, 9.46, 11.51], [10.722, 4.492, 14.746], [0.662, 0.355, 13.744], [4.617, 9.996, 6.26], [5.6, 1.878, 5.745], [1.66, 4.864, 8.526], [2.139, 3.711, 7.494], [2.764, 4.84, 14.409], [5.922, 0.096, 11.247], [5.445, 9.543, 12.448], [2.443, 8.84, 9.405], [7.954, 4.515, 6.003], [6.365, 6.77, 11.071], [3.749, 8.804, 8.44], [10.024, 2.492, 7.425], [2.183, 3.877, 5.873], [6.537, 2.921, 9.929], [4.959, 3.397, 7.819], [10.363, 7.827, 12.114], [7.934, 2.281, 10.447], [3.728, 3.622, 5.443], [8.817, 10.15, 6.139], [9.662, 0.844, 5.408], [1.021, 2.878, 5.277], [1.15, 9.013, 8.438], [6.463, 9.853, 13.719], [6.33, 6.624, 9.436], [2.187, 6.271, 7.931], [7.976, 6.864, 11.43], [1.395, 0.62, 10.779], [5.723, 0.973, 8.218], [9.526, 8.286, 9.704], [2.621, 10.269, 10.173], [6.803, 7.678, 8.29], [1.872, 5.429, 5.464], [10.202, 9.527, 8.922], [5.679, 7.827, 7.121], [1.633, 2.238, 10.886], [5.149, 3.364, 6.191], [10.038, 2.383, 5.797], [9.385, 9.998, 7.641], [8.171, 4.303, 7.619], [5.798, 0.552, 6.636], [4.046, 2.308, 9.951], [9.48, 3.697, 8.367], [8.848, 3.365, 5.257], [7.967, 0.829, 9.723], [4.233, 8.568, 6.926], [7.177, 10.079, 10.341], [9.141, 3.187, 9.855], [7.244, 10.468, 6.256], [8.555, 5.945, 5.487], [9.135, 7.288, 6.206], [4.333, 1.634, 17.926], [5.342, 2.37, 8.994], [8.223, 7.359, 7.565], [0.26, 7.228, 6.384], [1.817, 6.752, 6.419], [8.934, 8.699, 5.405], [9.034, 8.069, 11.23], [1.773, 1.735, 23.206], [3.719, 7.362, 17.446], [4.367, 3.485, 22.121], [0.694, 8.887, 19.458], [9.616, 6.985, 22.098], [4.515, 3.542, 19.932], [3.251, 5.234, 21.826], [4.774, 7.426, 14.245], [8.496, 5.236, 21.813], [1.588, 5.385, 16.13], [5.738, 3.489, 23.595], [8.18, 10.48, 23.631], [7.032, 1.734, 23.217], [9.86, 10.5, 19.918], [4.368, 6.987, 22.118], [5.874, 5.058, 19.52], [9.614, 10.485, 22.097], [2.925, 3.483, 23.642], [3.298, 3.714, 12.196], [7.701, 8.442, 18.553], [2.536, 8.38, 18.772], [7.033, 5.235, 23.215], [10.982, 3.485, 23.573], [1.777, 5.233, 23.208], [7.013, 3.375, 19.976], [2.066, 2.998, 19.43], [0.756, 1.961, 14.099], [5.778, 1.741, 21.636], [5.778, 8.735, 21.634], [8.181, 6.985, 23.629], [2.923, 6.986, 23.635], [4.545, 10.461, 19.96], [8.497, 8.734, 21.81], [11.025, 1.738, 21.616], [7.706, 5.465, 18.604], [7.298, 1.739, 17.996], [11.025, 8.739, 21.618], [5.554, 4.204, 17.672], [9.625, 10.306, 13.759], [7.034, 8.733, 23.213], [6.793, 5.298, 16.328], [8.181, 3.486, 23.631], [1.777, 8.736, 23.206], [5.029, 6.932, 19.802], [4.366, 10.488, 22.118], [5.737, 10.488, 23.59], [8.504, 2.072, 14.889], [2.922, 10.486, 23.639], [5.85, 1.725, 19.471], [9.869, 1.822, 17.724], [8.48, 10.43, 18.114], [10.002, 7.229, 19.845], [10.984, 6.986, 23.572], [5.737, 6.987, 23.594], [9.753, 3.339, 19.921], [3.494, 10.308, 18.115], [2.51, 7.18, 15.839], [3.088, 8.677, 14.427], [10.601, 6.373, 16.929], [8.376, 3.354, 18.515], [9.614, 3.486, 22.098], [11.062, 1.819, 19.517], [3.249, 1.738, 21.823], [11.025, 5.234, 21.62], [1.348, 9.815, 14.757], [3.252, 8.739, 21.825], [5.775, 5.24, 21.635], [1.681, 10.745, 18.832], [10.981, 10.491, 23.572], [8.496, 1.735, 21.82], [8.122, 9.998, 16.232], [6.072, 8.813, 19.621], [5.097, 8.987, 17.951], [3.975, 9.8, 13.004], [5.681, 8.147, 11.628], [7.082, 10.574, 19.71], [10.102, 8.943, 17.758], [8.029, 6.947, 16.128], [10.053, 2.854, 15.818], [1.453, 3.967, 13.192], [9.063, 6.951, 18.062], [1.641, 3.398, 16.741], [8.635, 4.095, 16.627], [5.93, 4.785, 14.644], [5.468, 6.684, 16.832], [9.845, 8.61, 15.496], [1.233, 0.11, 12.279], [3.583, 9.451, 16.254], [7.934, 0.788, 13.585], [2.984, 5.475, 17.732], [6.35, 8.614, 15.86], [0.993, 5.467, 11.958], [3.323, 3.472, 18.072], [4.565, 5.605, 13.545]]}, "run_times": ["melt and quench of 2 cells with the learned potential PET-MAD, 64 runs (166 atoms): 1,982 to 6,646 s each on 4 vCPUs (AMD EPYC, Intel Xeon).", "r²SCAN relaxation, 126 runs (166 atoms): 110 to 870 s each on 16 vCPUs (AMD EPYC, Intel Xeon).", "HSE06 single point, 4 runs (166 atoms): 451 to 991 s each on 16 vCPUs (AMD EPYC, Intel Xeon)."]}